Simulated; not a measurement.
{"formula": "RuC4O4", "space_group": "Ibam", "property": "orbital make-up of the electronic states", "method": {"name": "r²SCAN+rVV10, with Löwdin's projections of the states", "program": "our DFT code", "known_error": "In our tests on 61 crystals, our DFT code and VASP agreed within 0.05 eV on a centre and 1 point on a share nine times in ten, but another choice of orbitals often changes a share by 10 to 60% of itself, and typically moves a centre by 0.1 eV, or by 0.3 for an early metal's d and 0.7 for a metal's p."}, "notes": ["Our DFT code projects the states on free atoms' orbitals, made orthogonal by Löwdin's method, and our own script averages over energy, so counts and shares are approximate.", "A shell's centre is the mean energy of the middle 80% of its filled states, over all its element's atoms, and its marks are the means around their 10% and 90% points. Its count includes its share of the bonds, so a formally empty shell has one too.", "What a shell has below the lowest energy that is counted, as in the 2s bands of N, O and F, is left out, so its count can be short.", "Energies are from the valence-band top, and states are counted down to −12 eV. A shell may have gaps between its marks, so its centre is a mean and needn't be a level. Weight in a distant band can pull a mark far out, and the centre too.", "The shares of the highest filled and the lowest empty state are means over any states that are degenerate with them. Those within 0.3 eV can differ, since a flatter band nearby can outweigh that state.", "The rest of the states lies in shells that aren't named, such as most elements' outer s, or in no orbital, as between the atoms. Most metals' empty p shells aren't projected on, so their neighbours' counts and shares take in part of that weight.", "The remaining notes are on the crystal's structure and ground state.", "The gap in r²SCAN+rVV10 is typically 20 to 30% too narrow, by our tests."], "values": {"filled_shells": {"Ru 4d": {"electrons_per_atom": 7.1, "centre_eV": -3.05, "lower_mark_eV": -8.4, "upper_mark_eV": -1.0}, "C 2p": {"electrons_per_atom": 2.1, "centre_eV": -6.78, "lower_mark_eV": -8.6, "upper_mark_eV": -4.0}, "O 2p": {"electrons_per_atom": 4.4, "centre_eV": -7.17, "lower_mark_eV": -9.7, "upper_mark_eV": -4.6}}, "shares_within_0.3_eV_of_the_valence_band_top_percent": {"C 2p": 46, "O 2p": 33, "Ru 4d": 8, "the rest": 13}, "shares_within_0.3_eV_of_the_conduction_band_bottom_percent": {"C 2p": 53, "O 2p": 25, "Ru 4d": 14, "the rest": 8}, "shares_of_the_highest_filled_state_percent": {"C 2p": 51, "O 2p": 37, "the rest": 11}, "shares_of_the_lowest_empty_state_percent": {"C 2p": 65, "O 2p": 29, "the rest": 5}}, "structure": {"cell": {"a": 6.768, "b": 13.975, "c": 5.726}, "sites": [["Ru", "4c", 0, 0, 0], ["C", "8j", 0.1211, 0.1257, 0], ["C", "8j", 0.2578, 0.9403, 0], ["O", "8j", 0.0904, 0.4045, 0], ["O", "8j", 0.1923, 0.1998, 0]], "relaxed_in": "r²SCAN+rVV10", "starting_structure": "a calculated one from the Materials Project"}, "ground_state": {"method": "r²SCAN+rVV10", "program": "our DFT code", "energy_above_hull_meV_per_atom": 230, "magnetic_order": "none"}, "run_times": {"this_property": ["Our DFT code, r²SCAN+rVV10 single point with density of states (18 atoms, 5×5×5 k-mesh, 11×11×11 k-mesh for the density of states): 30 s on 16 vCPUs (AMD EPYC)."]}}